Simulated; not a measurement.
{"material": "amorphous SiO₂/largely crystalline HfO₂ with an oxide layer of 50% Ac and 50% P", "family": "dipole layers between amorphous silica and largely crystalline hafnia", "design": {"dopant": "P", "codopant": "Ac", "share": 50}, "added_cations_1e14_per_cm2": {"Ac": 3.63, "P": 3.63}, "method": "Learned potentials made this structure. NEP89 quenched the two films, and PET-MAD relaxed them, and then, with every mass set to 25 u, melted the middle of the stack at 5000 K, held it at 3200 K for 4.5 ps, cooled it to 1400 K in 9 ps and then to 100 K, and relaxed it. r²SCAN at 500 eV (PAW, Γ point, dipole correction) then relaxed it for up to 12 steps, towards 0.12 eV/Å. Atoms tagged 0 stayed where the potentials put them, and those tagged 2 moved as one body. The undoped stacks' and crystalline oxides' values were calculated beforehand in the DFT code, with the same PAW files. A threshold shift is the vacuum step of a blank, which is the same stack with a layer of HfO₂, less this stack's. In trials with P alone, no chain of bonds joined the silica to the hafnia in 3 of 16 cells. The shift of such a cell is that of two separate faces with the oxide between them, and not of a bonded gate stack.", "check_against_measurements": "This method missed its check: for six elements, differences between mean shifts were 0.32 V off, where 0.25 was allowed and predicting no change gives 0.44. That supports a large change's direction, and not its size. The other quantities are unchecked. No measured shift was compared for Ac. No measured shift was compared for P.", "limits": "There is no silicon channel, gate metal or fixed charge, and the layer was put at the interface by hand. The potentials have no explicit long-range electrostatics. PET-MAD's energies favour large dipoles more than r²SCAN's do, so it probably exaggerates differences between layers. The slab's free faces can set its gap. The melt's height is fixed by an assumed volume for each oxide, which the added thickness mostly repeats.", "note": "This is one small glass. Its step scatters from glass to glass by 0.6 to 1.2 V, depending on the layer, so only the mean of many is a prediction. A state's shares are as the DFT code divides it among the atoms, and another division would give other shares.", "zero_of_the_shifts": "The blank only adds HfO₂ to HfO₂, which should shift nothing, yet its vacuum step lies 0.26 ± 0.05 V from that of the stack with no layer, for an unknown cause. So the zero of these shifts is unsure by about that much, and those from the blank were mostly more negative than the measured ones.", "threshold_shift_of_all_cells_V": {"mean": -0.328, "standard_error": 0.091, "cells": 127, "mean_from_the_stack_with_no_layer": -0.067}, "r2SCAN": {"vacuum_step_hafnia_less_silica_eV": -1.737, "slab_gap_eV": 4.007, "highest_filled_state_shares": {"Si": 0.03, "O": 0.95, "Hf": 0.0, "P": 0.0, "Ac": 0.01}, "lowest_empty_state_shares": {"Si": 0.0, "O": 0.39, "Hf": 0.61, "P": 0.0, "Ac": 0.0}, "threshold_shift_V": 0.345, "largest_force_left_eV_per_angstrom": 0.326, "dopants": {"Ac": {"effective_coordination_number": 4.6, "oxygen_bond_angstrom": 2.49, "share_of_its_oxygens_on_Si": 0.32, "share_of_its_oxygens_on_Hf": 0.37}, "P": {"effective_coordination_number": 3.97, "oxygen_bond_angstrom": 1.541, "share_of_its_oxygens_on_Si": 0.12, "share_of_its_oxygens_on_Hf": 0.5}}, "Si_O_Si_bridges": 45, "oxygens_on_one_Si": 6, "O_O_bonds": 0}, "structure_from_the_learned_potentials": {"cell_angstrom": [10.5, 10.5, 30.0], "elements": "Si O O O O O O O O O Si Si O Si O O O O O Si O O Si Si Si O O Si O O O O O Si Si Si Si O O O Si O Si O O Si O Si O O O O O O O Si Si O O Si O Si Si O O Si O O O O O Si Hf Hf O Hf Hf O O O Hf O Hf O O O O O O O O O O O Hf Hf O O O O O O O O O O O Hf O O O Hf O Hf Hf O Hf O O Hf O Hf Hf O O Hf O O Hf O O Hf Hf O Hf O O O Hf O Hf O O Hf O P O O O Ac P O O O O Ac O O O O P O O P O Ac O Ac", "tags": "010010000000111110100001100110100011110101010110101010110010011000011110111212122212222222211122112221121221121212111212122211122111212111121221111111111111111111111111", "positions_angstrom": [[1.001, 0.464, 6.184], [0.099, 10.051, 10.547], [0.733, 9.462, 5.558], [10.414, 1.648, 5.843], [3.147, 8.122, 11.756], [9.079, 9.995, 8.522], [3.467, 5.588, 7.397], [7.79, 6.24, 5.196], [2.524, 7.428, 5.571], [0.857, 7.606, 7.509], [3.625, 1.691, 6.648], [9.263, 5.832, 5.779], [8.624, 0.881, 11.938], [4.24, 9.333, 11.734], [6.261, 1.691, 12.379], [7.918, 3.679, 12.08], [7.088, 6.39, 11.573], [1.061, 4.887, 7.746], [7.486, 3.203, 16.138], [0.24, 6.236, 8.139], [2.949, 3.075, 7.135], [9.174, 3.035, 7.876], [0.988, 7.881, 5.907], [8.033, 5.074, 11.29], [0.996, 2.427, 10.997], [4.939, 6.402, 5.248], [7.831, 2.153, 5.818], [10.12, 0.22, 12.004], [0.28, 6.315, 9.747], [4.55, 7.909, 7.328], [4.895, 2.11, 9.815], [6.599, 3.22, 7.876], [0.977, 0.293, 7.79], [2.572, 4.368, 8.009], [7.595, 2.108, 11.628], [10.461, 0.294, 9.089], [0.38, 5.605, 11.195], [7.54, 8.814, 10.327], [10.41, 6.859, 5.186], [7.053, 9.741, 14.636], [3.802, 6.824, 6.363], [7.731, 2.255, 10.003], [9.294, 2.764, 6.252], [8.039, 4.788, 9.684], [5.089, 1.95, 5.98], [6.449, 7.71, 10.862], [3.102, 4.178, 9.513], [7.906, 3.385, 8.853], [0.523, 1.561, 12.271], [3.947, 0.714, 7.881], [3.984, 10.368, 12.901], [9.305, 6.053, 7.403], [0.258, 1.85, 9.651], [6.349, 5.993, 7.358], [0.692, 4.024, 11.106], [3.822, 3.094, 10.483], [7.565, 9.588, 8.852], [6.233, 4.165, 5.421], [10.159, 9.585, 13.1], [6.339, 5.727, 5.751], [6.504, 0.295, 8.626], [4.954, 0.619, 9.15], [2.598, 7.086, 12.89], [2.498, 0.951, 5.736], [7.126, 8.416, 7.833], [6.422, 2.822, 6.289], [9.533, 4.225, 5.527], [9.398, 5.775, 11.858], [5.575, 7.174, 9.629], [4.596, 3.981, 11.618], [4.45, 10.004, 10.235], [5.906, 7.376, 8.063], [3.371, 0.575, 19.043], [8.813, 3.055, 20.652], [9.498, 5.003, 19.407], [8.783, 7.089, 24.385], [5.067, 8.348, 20.676], [1.779, 8.343, 22.8], [5.09, 9.583, 19.119], [1.782, 0.369, 22.995], [3.532, 9.756, 23.284], [5.281, 8.344, 22.802], [7.31, 5.469, 19.179], [0.035, 5.939, 24.808], [3.532, 3.132, 24.755], [8.782, 5.617, 22.999], [0.032, 8.379, 24.757], [5.28, 3.093, 22.799], [7.028, 3.131, 24.755], [7.031, 8.382, 24.76], [3.533, 0.692, 24.809], [10.449, 9.474, 17.169], [5.683, 6.65, 19.814], [1.718, 9.688, 19.133], [3.532, 4.504, 23.284], [0.032, 9.754, 23.287], [8.746, 9.88, 19.102], [1.674, 1.886, 19.028], [0.032, 3.131, 24.753], [7.031, 0.692, 24.814], [1.782, 3.094, 22.799], [6.949, 9.354, 21.045], [1.587, 5.015, 19.317], [3.532, 5.942, 24.811], [4.935, 9.312, 15.875], [8.781, 8.344, 22.802], [5.284, 0.368, 22.995], [0.044, 0.594, 18.471], [7.032, 1.691, 20.677], [5.281, 5.618, 22.996], [8.312, 7.273, 19.367], [7.031, 9.754, 23.289], [3.473, 9.612, 21.183], [1.783, 7.089, 24.382], [5.308, 2.915, 20.529], [3.057, 0.3, 17.145], [6.757, 0.302, 19.223], [8.781, 0.367, 23.0], [7.178, 8.829, 16.993], [5.282, 1.839, 24.383], [9.342, 7.42, 15.547], [8.782, 1.84, 24.384], [5.281, 7.089, 24.385], [7.03, 5.943, 24.809], [5.16, 1.606, 18.957], [1.897, 3.169, 20.624], [3.509, 1.892, 20.801], [0.032, 0.692, 24.81], [1.783, 1.841, 24.382], [3.274, 7.26, 20.267], [0.03, 9.508, 21.214], [1.752, 8.515, 20.725], [7.03, 4.505, 23.284], [0.094, 3.885, 21.273], [0.033, 4.505, 23.283], [3.807, 6.343, 17.36], [7.079, 4.319, 21.056], [7.91, 3.31, 18.63], [8.82, 8.61, 20.671], [1.784, 5.619, 22.992], [9.08, 8.013, 17.34], [3.528, 8.383, 24.754], [8.781, 3.093, 22.8], [3.879, 5.68, 19.194], [7.46, 5.955, 17.328], [6.362, 8.813, 15.675], [7.321, 1.128, 17.482], [5.364, 4.314, 18.91], [5.864, 4.967, 13.584], [2.519, 8.585, 16.491], [8.096, 2.458, 17.308], [2.396, 7.712, 14.328], [0.226, 6.699, 17.987], [5.651, 8.491, 12.018], [9.59, 2.021, 17.254], [8.615, 7.957, 13.524], [1.258, 6.448, 12.221], [2.604, 2.217, 11.042], [6.386, 7.397, 15.064], [4.007, 3.406, 14.03], [0.266, 5.878, 19.28], [3.558, 5.726, 13.036], [9.798, 1.525, 20.064], [4.515, 4.499, 13.098], [0.325, 6.937, 20.447], [5.76, 5.238, 16.019], [3.571, 4.39, 20.969], [5.225, 1.099, 14.32]]}, "structure_after_r2SCAN": {"cell_angstrom": [10.5, 10.5, 30.0], "elements": "Si O O O O O O O O O Si Si O Si O O O O O Si O O Si Si Si O O Si O O O O O Si Si Si Si O O O Si O Si O O Si O Si O O O O O O O Si Si O O Si O Si Si O O Si O O O O O Si Hf Hf O Hf Hf O O O Hf O Hf O O O O O O O O O O O Hf Hf O O O O O O O O O O O Hf O O O Hf O Hf Hf O Hf O O Hf O Hf Hf O O Hf O O Hf O O Hf Hf O Hf O O O Hf O Hf O O Hf O P O O O Ac P O O O O Ac O O O O P O O P O Ac O Ac", "tags": "010010000000111110100001100110100011110101010110101010110010011000011110111212122212222222211122112221121221121212111212122211122111212111121221111111111111111111111111", "positions_angstrom": [[1.001, 0.464, 6.184], [0.143, 10.072, 10.538], [0.733, 9.462, 5.558], [10.414, 1.648, 5.843], [3.165, 8.115, 11.646], [9.079, 9.995, 8.522], [3.467, 5.588, 7.397], [7.79, 6.24, 5.196], [2.524, 7.428, 5.571], [0.857, 7.606, 7.509], [3.625, 1.691, 6.648], [9.263, 5.832, 5.779], [8.642, 0.853, 11.896], [4.252, 9.329, 11.705], [6.27, 1.719, 12.391], [8.007, 3.665, 12.068], [7.117, 6.388, 11.536], [1.061, 4.887, 7.746], [7.897, 3.504, 15.947], [0.24, 6.236, 8.139], [2.949, 3.075, 7.135], [9.174, 3.035, 7.876], [0.988, 7.881, 5.907], [8.074, 5.068, 11.289], [0.987, 2.455, 10.93], [4.939, 6.402, 5.248], [7.831, 2.153, 5.818], [10.172, 0.282, 11.986], [0.274, 6.365, 9.737], [4.55, 7.909, 7.328], [4.904, 2.124, 9.786], [6.599, 3.22, 7.876], [0.977, 0.293, 7.79], [2.572, 4.368, 8.009], [7.604, 2.098, 11.636], [10.461, 0.293, 9.083], [0.396, 5.61, 11.163], [7.534, 8.796, 10.318], [10.41, 6.859, 5.186], [7.048, 9.841, 14.552], [3.802, 6.824, 6.363], [7.733, 2.256, 10.0], [9.294, 2.764, 6.252], [8.054, 4.789, 9.678], [5.089, 1.95, 5.98], [6.434, 7.685, 10.842], [3.121, 4.2, 9.504], [7.906, 3.385, 8.853], [0.516, 1.65, 12.234], [3.947, 0.714, 7.881], [3.954, 10.342, 12.872], [9.305, 6.053, 7.403], [0.242, 1.855, 9.605], [6.349, 5.993, 7.358], [0.663, 4.038, 10.979], [3.826, 3.093, 10.459], [7.565, 9.588, 8.852], [6.233, 4.165, 5.421], [10.284, 9.678, 13.095], [6.339, 5.727, 5.751], [6.504, 0.295, 8.626], [4.963, 0.628, 9.144], [2.678, 7.069, 12.79], [2.498, 0.951, 5.736], [7.126, 8.416, 7.833], [6.422, 2.822, 6.289], [9.533, 4.225, 5.527], [9.432, 5.798, 11.844], [5.556, 7.155, 9.617], [4.6, 3.955, 11.599], [4.477, 10.007, 10.216], [5.906, 7.376, 8.063], [3.575, 0.947, 18.521], [9.078, 3.353, 20.431], [9.654, 5.285, 19.228], [8.948, 7.349, 24.152], [5.232, 8.689, 20.41], [1.944, 8.604, 22.567], [5.254, 9.968, 18.897], [1.948, 0.629, 22.762], [3.697, 10.016, 23.051], [5.447, 8.604, 22.569], [7.497, 5.805, 19.08], [0.2, 6.2, 24.575], [3.697, 3.393, 24.522], [8.947, 5.877, 22.766], [0.197, 8.639, 24.524], [5.445, 3.353, 22.566], [7.193, 3.392, 24.521], [7.196, 8.642, 24.527], [3.698, 0.953, 24.576], [10.466, 9.549, 17.304], [5.86, 6.943, 19.662], [2.014, 10.037, 18.869], [3.697, 4.764, 23.051], [0.197, 10.014, 23.054], [8.896, 10.59, 19.154], [1.945, 2.192, 18.531], [0.198, 3.391, 24.52], [7.196, 0.952, 24.58], [1.948, 3.354, 22.566], [7.071, 9.675, 20.848], [1.75, 5.147, 19.07], [3.698, 6.202, 24.578], [5.038, 9.177, 15.864], [8.946, 8.604, 22.569], [5.449, 0.628, 22.762], [0.247, 0.781, 18.349], [7.183, 2.015, 20.471], [5.446, 5.878, 22.762], [8.502, 7.633, 19.25], [7.197, 10.014, 23.056], [3.644, 9.826, 21.018], [1.949, 7.349, 24.149], [5.427, 3.203, 20.31], [3.396, 0.578, 16.646], [6.895, 0.696, 18.969], [8.946, 0.628, 22.766], [7.362, 8.956, 16.884], [5.448, 2.099, 24.149], [9.631, 7.587, 15.242], [8.947, 2.1, 24.151], [5.446, 7.349, 24.152], [7.195, 6.203, 24.576], [5.345, 2.019, 18.636], [1.922, 3.271, 20.302], [3.642, 2.134, 20.481], [0.198, 0.952, 24.576], [1.948, 2.101, 24.149], [3.454, 7.629, 19.818], [0.239, 9.803, 20.952], [1.953, 8.81, 20.462], [7.196, 4.765, 23.051], [0.269, 4.322, 21.083], [0.198, 4.765, 23.05], [3.956, 6.395, 17.155], [7.311, 4.613, 20.858], [8.207, 3.443, 18.455], [8.954, 9.048, 20.449], [1.95, 5.879, 22.759], [9.196, 7.938, 17.029], [3.693, 8.643, 24.521], [8.946, 3.354, 22.567], [4.062, 5.898, 19.019], [7.785, 6.177, 17.203], [6.492, 8.852, 15.596], [7.452, 1.401, 17.167], [5.646, 4.63, 18.72], [5.987, 4.937, 13.476], [2.608, 8.56, 16.336], [8.367, 2.66, 17.092], [2.469, 7.694, 14.224], [0.425, 6.776, 17.695], [5.655, 8.468, 12.003], [9.818, 2.115, 17.103], [8.606, 8.138, 13.287], [1.374, 6.344, 12.165], [2.589, 2.215, 10.968], [6.658, 7.443, 14.983], [4.061, 3.529, 14.067], [0.483, 6.071, 19.049], [3.742, 5.808, 12.954], [10.522, 2.028, 20.072], [4.603, 4.525, 13.056], [0.638, 7.181, 20.131], [5.994, 5.266, 15.895], [3.714, 4.605, 20.723], [5.104, 1.088, 14.396]]}, "run_times": ["melt and quench of 2 cells with the learned potential PET-MAD, 64 runs (168 atoms): 2,144 to 7,727 s each on 4 vCPUs (AMD EPYC, Intel Xeon).", "r²SCAN relaxation, 127 runs (168 atoms): 392 to 2,006 s each on 16 vCPUs (AMD EPYC, Intel Xeon).", "HSE06 single point, 4 runs (168 atoms): 931 to 1,715 s each on 16 vCPUs (AMD EPYC, Intel Xeon)."]}